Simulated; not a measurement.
{"formula": "SnTa3(PO4)6", "space_group": "R3", "property": "band gap", "method": {"name": "HSE06, without phonons or spin–orbit coupling", "program": "dft", "known_error": "In our one test on a magnet of a 4d or 5d metal HSE06's gap was about 2 eV wider than the measured one, and in 44 magnetic insulators of 3d metals it missed by 0.7 eV on average."}, "notes": ["The least direct gap is taken within one spin.", "HSE06's band edges were sought on its k-mesh, at points where the ground state's bands lie at or near their edges, and where its own levels pointed to a narrower gap. So a place that symmetry doesn't fix is usually taken from those bands, and is only rough.", "Spin–orbit coupling, which is left out, may change this gap.", "An atomic sphere holds only a third to three quarters of a 4d or 5d ion's spin.", "Coordinates of k are in the reciprocal axes of the conventional cell.", "The remaining notes are on the crystal's structure and ground state.", "The magnetic orders were compared without spin–orbit coupling, which is strong on Ta, and can change which is lowest.", "r²SCAN can choose the wrong magnetic order, or give one to a crystal that really has none."], "caution": "Some of these results are doubtful; see the notes after them.", "values": {"band_gap_eV": 0.85, "gap_type": "indirect, but nearly direct", "valence_top_at": "zone-boundary point k = (0.5, 0, 0.5)", "conduction_bottom_at": "zone-boundary point k = (0, 0.5, 1)", "least_direct_gap_eV": 0.87, "least_direct_gap_at": "near k = (0.16, 0.26, 0.28)", "band_gap_with_spin_orbit_eV": null, "sizes_of_the_largest_moments_within_atomic_spheres_μB": {"Ta": 0.39}}, "structure": {"cell": {"a": 8.702, "c": 22.167}, "sites": [["Sn", "3a", 0, 0, -0.0007], ["Ta", "3a", 0, 0, 0.2152], ["Ta", "3a", 0, 0, 0.4995], ["Ta", "3a", 0, 0, 0.7137], ["P", "9b", 0.0016, 0.2872, 0.6076], ["P", "9b", 0.005, 0.7203, 0.1052], ["O", "9b", 0.0098, 0.1889, 0.5512], ["O", "9b", 0.0098, 0.1899, 0.2649], ["O", "9b", 0.0474, 0.8342, 0.7628], ["O", "9b", 0.0597, 0.8439, 0.0511], ["O", "9b", 0.1547, 0.6788, 0.1163], ["O", "9b", 0.1586, 0.6807, 0.8287], ["O", "9b", 0.1629, 0.4559, 0.3299], ["O", "9b", 0.1767, 0.4593, 0.6121]], "relaxed_in": "r²SCAN", "starting_structure": "a guess, made by putting other elements into another crystal's structure, and relaxing or resizing it with learned potentials"}, "ground_state": {"method": "r²SCAN", "program": "dft", "energy_above_hull_meV_per_atom": 3, "band_gap_eV": 0.16, "band_gap_with_spin_orbit_eV": 0.13, "magnetic_order": "ferromagnetic", "kind_of_order_is_decided_in_this_method": false}, "notes_on_the_results": {"notes": ["Both edges belong to the majority spin.", "HSE06 can hold up moments and open a false gap in a compound of a 4d or 5d metal that is really a metal, as many ruthenates and molybdates are.", "HSE06 with spin–orbit coupling isn't set up here for magnets. The change that the coupling makes in r²SCAN would leave a gap of 0.82 eV, but what it does to this partly filled shell there needn't hold in HSE06.", "The remaining notes are on the crystal's structure and ground state.", "The magnetic order is undecided, since the lowest states are too close to rank with confidence."]}, "run_times": {"this_property": ["HSE06 single point with band energies, 2 runs (34 atoms, 16 k-points, spin-polarised): 2.2 min (bands at 4 k-points) and 5.8 min (bands at 18 k-points) on 16 vCPUs (AMD EPYC).", "PBEsol+U single point, 2 runs (34 atoms, 9 k-points, spin-polarised): 22 s each on 4 vCPUs (AMD EPYC).", "PBEsol+U search for the lowest filling of the orbitals (34 atoms, 9 k-points, spin-polarised, light settings): 75 s on 4 vCPUs (AMD EPYC).", "HSE06 single point with band energies (34 atoms, 16 k-points, bands at 4 k-points, spin-polarised): 6.0 min on 16 vCPUs (AMD EPYC).", "Together these used 3.9 vCPU-hours."]}}